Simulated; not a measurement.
{"fragment": "NiO", "formula": "NiO", "face": "Ni(111)", "about": "Part of a network of reactions for the thermal atomic layer deposition of Ni on itself. The slab was cut from the crystal at rev-vdW-DF2's lattice (a = 3.497 Å), and is 6.1 Å thick, with its lowest 50% of atoms held. It's a magnet in rev-vdW-DF2, with up to 0.7 μB on an atom, and the learned potentials that proposed its structures take no spin. In rev-vdW-DF2's tests of this slab with Cl, CO and an adatom, a finer k-mesh than the energies' moved an energy of adsorption by up to 0.01 eV (0.8%), a wider cell (where the site was the same) by 0.007 eV (0.4%), and more held layers by 0.01 eV (0.6%), where the percentages are of those energies' mean size. r²SCAN+rVV10 makes the clean slab a stronger magnet than rev-vdW-DF2 does (0.81 μB an atom against 0.65), and can stand apart on it: counted from CH₄ and H₂, it puts a C atom 0.48 eV higher, against at most 0.13 on the pure metals without spin.", "method": "Plane-wave PAW DFT. rev-vdW-DF2 made the structures and vibrations, from starts that learned potentials proposed, and r²SCAN+rVV10, optB88-vdW and RPBE are single points on those structures. optB88-vdW is close kin to rev-vdW-DF2, so their agreement shows little, and RPBE has no dispersion, so it binds large fragments too weakly. A star marks what is adsorbed. Each fragment is alone in its cell on a clean face, where a film that grows is crowded and rough. Energies are electronic, with no zero-point energy unless they say so. The slab is Ni64, with its lowest 32 atoms held, in a cell of 0.85 nm² by 20 Å, with a dipole correction. Its k-mesh is 2×2 shifted for structures and 3×3 shifted for energies, which are extrapolated from a Gaussian smearing of 0.2 eV. Each energy had a search for lower electronic states. rev-vdW-DF2's also tested for a magnet, and the other methods have spin only where it found one. Free molecules and solids were relaxed in rev-vdW-DF2 too, in cells and meshes of their own, and each method has one cutoff for them and the slab. Atoms count as bonded within 1.22 times the sum of their covalent radii plus 0.1 Å, and hollows of different stacking aren't told apart. Wavenumbers are with the slab held still, so by the reduced mass the stretch of a bond to one of its atoms is too low, by up to about half where that atom is much the lighter.", "search": "The learned potential PET-MAD relaxed 40 starts, which were made by docking it at random sites. It then tried 16 changes to the lowest. Another learned potential relaxed 48 more starts. DFT relaxed 5 of the proposed structures.", "known_errors": ["Against 9 binding energies of H, O and small molecules on Ru, Rh and Ir, derived from measurements, the mean absolute error was 0.33 eV (29% of the mean size) in rev-vdW-DF2, 0.49 (43%) in r²SCAN+rVV10, 0.33 (29%) in optB88-vdW and 0.29 (25%) in RPBE. In rev-vdW-DF2, all of them were too strong. RPBE's error is mostly that of NH₃ and two alkanes, which it binds too weakly or not at all. In rev-vdW-DF2, 7 differences between them of over 0.2 eV (0.61 on average) were 25% off, and 100% had the right sign. So rev-vdW-DF2 missed our pass mark (0.2 eV and 25%, with differences under 50% off and 85% right in sign). Trends between faces are barely tested. No measured case had a halogen, a precursor or a large ligand, or was on Mo or a compound.", "In all 26 whole reactions that were checked against tabulated enthalpies (of metal halides, carbonyls and RuO₄), all four methods put the way from the gaseous precursor to the film too far uphill, by a mean 1.6 to 1.9 eV a molecule (47% to 57% of the mean size). Their spread doesn't show this error, and how it's shared among the steps is unknown.", "A random 75 early fragments were searched again, about three times as hard and from another seed. In rev-vdW-DF2 that found a state over 0.1 eV lower (3% of a mean formation energy) in 6 of them, by at most 0.8 eV. The larger ones among them had had about 50 to 65 starts on PET-MAD, where later ones have 112."], "adsorption_energy_eV": {"reaction": "NiO(g) → NiO*", "unpaired_electrons_in_the_gas": 2, "rev-vdW-DF2": -4.11, "r²SCAN+rVV10": -4.59, "optB88-vdW": -4.07, "RPBE": -3.14, "range": "1.45 eV, 36% of their mean size (0.52 eV without RPBE)", "signs": "agree"}, "formation_energy_eV": {"reaction": "Ni(solid) + H2O(g) → NiO* + H2(g)", "rev-vdW-DF2": 1.27, "r²SCAN+rVV10": 1.15, "optB88-vdW": 1.16, "RPBE": 1.63, "range": "0.48 eV, 37% of their mean size (0.12 eV without RPBE)", "signs": "agree"}, "desorption": {"about": "Whole, by detailed balance with an ideal gas, assuming that every collision sticks with no barrier, on 15 sites a nm². It may react sooner. The adsorbate's atoms vibrate harmonically on a rigid slab, with imaginary modes and those under 50 cm⁻¹ raised to that, which understates the entropy of what is loosely bound.", "°C": [200, 300, 400], "rev-vdW-DF2_zero_point_change_on_adsorbing_eV": 0.04, "free_energy_of_adsorption_at_10_Pa_eV": {"rev-vdW-DF2": [-2.83, -2.58, -2.32], "r²SCAN+rVV10": [-3.32, -3.06, -2.81], "optB88-vdW": [-2.79, -2.54, -2.28], "RPBE": [-1.86, -1.6, -1.35]}, "log10_rate_constant_per_s": {"rev-vdW-DF2": [-26.2, -18.7, -13.5], "r²SCAN+rVV10": [-31.4, -23.0, -17.1], "optB88-vdW": [-25.8, -18.4, -13.2], "RPBE": [-15.8, -10.2, -6.2], "range": [15.6, 12.8, 10.9], "range_without_RPBE": [5.6, 4.6, 3.9]}}, "in_rev-vdW-DF2": {"bonded": "Ni to 3 Ni; O to 3 Ni", "bonds_to_the_slab_Å": {"Ni1–Ni(s)": [2.27, 2.29, 2.62], "O2–Ni(s)": [1.89, 1.91, 1.98]}, "own_bonds_Å": {"Ni1–O2": 1.89}, "bader_charge_e": -0.58, "bader_charges_e": {"Ni1": 0.35, "O2": -0.93}, "work_function_eV": {"clean": 5.33, "with_it": 4.98}, "d_band_centre_of_the_bonded_atoms_when_clean_eV": -1.46, "moment_of_the_cell_μB": {"clean": 41.45, "with_it": 42.08}, "largest_move_of_a_slab_atom_Å": 0.13, "wavenumbers_cm-1": "64 140 202 312 381 417", "poses_and_their_eV_above_it_on_the_structures_mesh": [["Ni to 3 Ni; O to 3 Ni", 0.0], ["Ni to 3 Ni; O to 2 Ni", 0.11], ["Ni to 3 Ni; O to 3 Ni", 0.11]], "structure_Å": "Ni1 0.00 0.00 1.79; O2 -1.16 1.40 1.30; Ni(s) -0.01 -1.98 0.08; Ni(s) -1.35 0.08 -0.05; Ni(s) 1.33 0.10 -0.05; Ni(s) -2.50 2.27 0.13; Ni(s) 0.03 2.26 0.11"}, "run_times": ["a search for a fragment's poses with the learned potential PET-MAD (66 atoms): 116 s on 16 vCPUs (AMD EPYC).", "relaxations with a learned potential, and not DFT (66 atoms): 3 s on one shared H100.", "rev-vdW-DF2 relaxation of a slab, 6 runs (64 to 66 atoms): 78 to 377 s each on 16 vCPUs (AMD EPYC, Intel Xeon).", "rev-vdW-DF2 single point on a slab, with a search for lower electronic states, 3 runs (64 to 66 atoms): 79 to 169 s each on 16 vCPUs (AMD EPYC).", "r²SCAN+rVV10 single point on a slab, with a search for lower electronic states, 2 runs (64 to 66 atoms): 303 to 340 s each on 16 vCPUs (AMD EPYC).", "optB88-vdW single point on a slab, with a search for lower electronic states, 2 runs (64 to 66 atoms): 133 to 140 s each on 16 vCPUs (AMD EPYC).", "RPBE single point on a slab, with a search for lower electronic states, 2 runs (64 to 66 atoms): 141 to 165 s each on 16 vCPUs (AMD EPYC, Intel Xeon).", "rev-vdW-DF2 force constants of an adsorbate by finite differences in the DFT code (66 atoms): 194 s on 16 vCPUs (AMD EPYC)."]}